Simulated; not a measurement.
{"formula": "ZnAlON", "space_group": "Pmc2_1", "property": "surface energy and band edges", "of": {"face": "(0 0 1)", "terminations": ["half a plane of O, with ZnAl at 1.79 Å beneath it as cut", "half a plane of O, with N at 0.20 Å beneath it as cut"]}, "method": {"name": "r²SCAN on a slab", "program": "dft"}, "notes": ["The cut leaves half of one plane on each side, and a face that ends in a whole plane can have very different values.", "The cut breaks 5.8 Al–O (1.82 to 1.83 Å), 5.8 Zn–N (1.97 Å) and 5.8 Zn–O (2.11 Å) bonds per nm², for the two new faces together.", "The slab's two sides differ, so its energy and stress are their means, and any pair of numbers is in the order of the terminations.", "The slab is bare and stoichiometric. A learned potential (PET-OMat) chose its cut.", "The remaining notes are on the crystal's structure and ground state.", "The gap of an oxide of Zn, Cd, In or tetravalent Sn in r²SCAN is often half the real one."], "caution": "Some of these results are doubtful; see the notes after them.", "values": {"mean_surface_energy_J_per_m2": null, "ionisation_energy_eV": null, "electron_affinity_eV": null}, "structure": {"cell": {"a": 3.146, "b": 5.514, "c": 5.084}, "sites": [["Zn", "2a", 0, 0.1504, 0], ["Al", "2b", 0.5, 0.3352, 0.4872], ["O", "2b", 0.5, 0.3609, 0.8456], ["N", "2a", 0, 0.1899, 0.3849]], "relaxed_in": "r²SCAN", "starting_structure": "a calculated one from the Open Quantum Materials Database", "slab": {"atoms": 64, "thickness_A": 20.3, "surface_cell": {"a": 5.51, "b": 6.29, "gamma": 90.0}}}, "ground_state": {"method": "r²SCAN", "program": "dft", "energy_above_hull_meV_per_atom": 0, "magnetic_order": "none"}, "notes_on_the_results": {"notes": ["As cut, the slab has an electric field inside, from a polar cut or from charge that passes between its sides, and it wasn't relaxed. Another termination of this face needn't have one. Such a field tilts a slab's levels, and makes its energy depend on its thickness. So its figures are unreliable, and none is given as a value."], "on_the_method": {"known_error": "None applies, since it gives no value."}}, "run_times": {"this_property": ["The learned potential PET-OMat, first guess at the structure, which DFT may not use (8 atoms): 7 s on 4 vCPUs (AMD EPYC).", "The learned potential PET-OMat, screening and relaxations of candidate slabs, 4 runs (at most 128 atoms): from 42 s (1 face) to 6.1 min (13 faces) on 16 vCPUs, summing to 8.6 min.", "r²SCAN relaxation in a fixed cell, 6 runs (cell with vacuum): from 11 s (24 atoms, 24 k-points, 4 steps) to 21 s (48 atoms, 12 k-points, 5 steps) on 16 vCPUs (AMD EPYC), summing to 1.7 min.", "r²SCAN single point, 13 runs: from 8 s (8 atoms, 140 k-points) to 38 s (32 atoms, 16 k-points, cell with vacuum) on 4 vCPUs (AMD EPYC), summing to 4.4 min.", "r²SCAN single point, 10 runs: from 18 s (48 atoms, 16 k-points, cell with vacuum) to 2.6 min (80 atoms, 72 k-points, cell with vacuum) on 16 vCPUs (AMD EPYC), summing to 9.1 min.", "r²SCAN single point with band energies, 3 runs (cell with vacuum): from 27 s (48 atoms, 16 k-points, bands at 22 k-points) to 29 s (32 atoms, 28 k-points, bands at 37 k-points) on 16 vCPUs (AMD EPYC), summing to 84 s.", "r²SCAN single point with band energies (8 atoms, 108 k-points, bands at 1 k-point): 6 s on 4 vCPUs (AMD EPYC).", "HSE06 single point with band energies (8 atoms, 108 k-points, bands at 4 k-points): 15 s on 16 vCPUs (AMD EPYC).", "HSE06 single point, 3 runs (cell with vacuum): from 49 s (24 atoms, 12 k-points) to 3.8 min (32 atoms, 6 k-points) on 16 vCPUs (AMD EPYC), summing to 5.4 min.", "Together these used 7.3 vCPU-hours.", "These runs were for 6 cuts of its faces together."]}}